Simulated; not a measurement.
{"formula": "Y2O3", "space_group": "Ia-3", "property": "point defect", "of": {"defect": "Zr on Y's site", "site": ["Y", "8a", 0, 0, 0]}, "method": {"name": "HSE06 supercell at one k-point, with the atoms relaxed from where r²SCAN left them after a search in PBEsol, and corrected for its size, with r²SCAN's changes of energy in a larger supercell of 160 atoms", "program": "VASP 6.6.1, with our DFT code for the band gap and the permittivities, and pydefect 0.10.1 for the correction", "known_error": "Twenty donors' levels were 0.13 eV from measured ones on average, but the eight deeper than 0.1 eV were 0.3 off and the worst 1.2; those tests had no larger supercell and no relaxation in the hybrid."}, "notes": ["Where Zr has a partly filled d or f shell, its levels are less sure, since its starting structures and spins are r²SCAN's, and a hybrid too can misplace such a shell.", "Only the nearest neighbours are listed, so longer bonds may be left out. An element's sites are numbered in the order in which the structure lists them.", "The remaining notes are on the crystal's structure and ground state.", "The gap in r²SCAN is typically 20 to 30% too narrow, by our tests."], "caution": "Some of these results are doubtful; see the notes after them.", "values": {"host_band_gap_eV": 5.65, "stable_charges": [1, 0, -1], "further_charges_may_be_stable": true, "transition_levels": [{"charges": "+1/0", "above_valence_band_eV": 5.04, "below_conduction_band_eV": 0.61}, {"charges": "0/-1", "above_valence_band_eV": 5.42, "below_conduction_band_eV": 0.23}], "capture_of_a_carrier": {"charge_before": 0, "captures": "hole", "zero_phonon_line_eV": 5.04, "relaxation_energy_eV": 1.17, "mean_phonon_energy_meV": 57, "huang_rhys_factor": 20.4, "classical_barrier_to_nonradiative_capture_eV": 3.22, "emission_peak_if_radiative_eV": 3.88, "emission_width_at_300_K_eV": 0.68}}, "structure": {"cell": {"a": 10.61}, "sites": [["Y", "8a", 0, 0, 0], ["Y", "24d", 0.2826, 0, 0.25], ["O", "48e", 0.0983, 0.1408, 0.6299]], "relaxed_in": "r²SCAN", "starting_structure": "a measured one from the Crystallography Open Database"}, "ground_state": {"method": "r²SCAN", "program": "our DFT code", "energy_above_hull_meV_per_atom": 0, "magnetic_order": "none"}, "notes_on_the_results": {"notes": ["Charges from +1 to −1 were calculated, in a supercell of 80 atoms whose images lie 10.6 Å apart. There, at one mean-value k-point, away from Γ, VASP relaxed 32 defect structures with PBEsol, and then, with r²SCAN, the best at each charge that the defect held. A relaxation stops, often at its first step in the second functional, once it is predicted to gain under 4 meV more in the first or 8 meV in the second, and that gain is counted. One that runs out of steps may have up to 50 meV left. The size correction (after Kumagai and Oba) uses a static permittivity of 12.8. Each of two sites of Y had its own search through the charges. The numbers here are for the site Y1, on which the defect costs least in r²SCAN, to within 0.05 eV, at a charge of 0.", "VASP then relaxed the perfect cell and four of the defect's structures in HSE06, on the same lattice. The perfect cell's atoms moved by up to 0.01 Å, which gained 0.01 eV, and the defect's structures were given the same moves beforehand. The valence-band top is the perfect cell's highest level, moved by r²SCAN's step from its k-point to the true top, and the gap of 5.7 eV is HSE06's by our DFT code.", "With r²SCAN, VASP also relaxed the states that are stable or nearly so in a larger supercell, of 160 atoms whose images lie 15.0 Å apart, and corrected them likewise. That changed their energies by +0.01 eV at +1, −0.01 eV at 0 and +0.02 eV at −1. HSE06 wasn't run in that cell, and its energies at those charges are given the same changes.", "As the Fermi level rises through the gap, the defect's charge goes from +1 to 0, then −1. (+1/0) lies 5.04 eV above the valence-band top and 0.61 eV below the conduction-band bottom. (0/−1) lies 5.42 eV above the valence-band top and 0.23 eV below the conduction-band bottom.", "Counting from the valence-band top, the study from r²SCAN's energies, in the same gap, has (+1/0) at 4.57 eV. That study's energy at a charge of 0 isn't plain r²SCAN's, whose self-interaction tends to spread a carrier. The trapped electron's energy is taken from its orbital, as calculated in the same structure without that carrier. Not all of that study's levels are settled.", "At a charge of +1, it has 6 O at 2.13 Å, where Y had 6 O at 2.29 Å. At a charge of 0, with one unpaired electron and 63% of the atoms' spin on one Zr, it has 6 O at 2.17 to 2.24 Å, where Y had 6 O at 2.29 Å. At a charge of −1, it has 6 O at 2.14 to 2.34 Å, where Y had 6 O at 2.29 Å, and lies 0.3 Å off the site.", "The defect's own relaxation in HSE06 gained 0.01 eV at +1, 0.01 eV at 0 and 0.01 eV at −1. With self-interaction taken out, the study in r²SCAN traps an electron 1.08 eV from the conduction-band bottom, at a charge of 0. Methods can differ by half an eV or more on such a carrier, even on one structure.", "At a charge of 0 the defect can capture a hole from the valence-band top, which frees 5.04 eV. The atoms then move, by 2.3 amu^½ Å in mass-weighted distance, and give 1.17 eV to phonons, so the emission peaks at 3.88 eV. Of that relaxation, 0.35 eV is the correction for the cell's size, mostly for the ions' polarisation beyond it. The motion and its forces are only those within the cell. By the forces that set off that motion, the phonons' mean energy is 57 meV, and so the Huang–Rhys factor is 20. That makes the band 0.61 eV wide at half its height in the cold, and 0.68 eV at 300 K. The two states' parabolas cross 3.2 eV up, which is the classical barrier to capture without light. Any error in HSE06's gap passes into these energies. Stiff modes rule the phonons' mean energy, so the Huang–Rhys factor is a lower bound. In our one test, HSE06 put the emission of C in GaN 0.6 eV too low.", "The levels on the other site are only for information, and are from r²SCAN's energies in the first supercell, counted from HSE06's valence-band top. On Y2 it costs 0.06 eV less in mid-gap, and has (+1/0) at 4.85 eV; (0/−1) unsettled at 5.51 eV; (−1/−2) at 5.53 eV.", "No starting structure put a second electron into the first one's distortion, so a state with two may lie lower than any here, which would deepen its level or add one.", "In the study in r²SCAN, the last electron at a charge of −1 is bound hardly more deeply, if at all, than one that traps itself in the perfect crystal, which gains perhaps 0.41 eV with its self-interaction avoided. So it may belong or pass to the host, and that charge may not be stable. HSE06 often makes so wide a gap too narrow, by a few tenths of an eV or, in the widest, by over 2 eV, so levels may lie further from one edge or both than is given, and one just inside the true gap may be missed.", "The remaining notes are on the crystal's structure and ground state.", "Only estimates put some other structures of this formula higher, so one may still be lower. They rest partly on a stored DFT result in ABINIT's r²SCAN, shifted by a fit to the scale of our DFT code's r²SCAN, and partly on structures that a learned potential relaxed, and DFT didn't."]}, "run_times": {"this_property": ["Our DFT code, r²SCAN single point (40 atoms, 3×3×3 k-mesh): 11 s on 4 vCPUs (Intel Xeon 6975P-C).", "Our DFT code, HSE06 single point with band energies (40 atoms, 2×2×2 k-mesh, bands at 2 k-points): 1.7 min on 16 vCPUs (AMD EPYC).", "Our DFT code, r²SCAN single point with band energies (40 atoms, 32 k-points, bands at 4 k-points): 79 s on 4 vCPUs (AMD EPYC 7R43).", "Our DFT code, r²SCAN DFPT Γ-point phonons, permittivity and Born charges with their ground state (40 atoms, 3×3×3 k-mesh, further k-points of its own for the field's response): 6 s on one H100 GPU.", "pydefect, finite-size charge corrections, 55 runs: 2 to 5 s each on 4 vCPUs, summing to 2.1 min.", "Its runs, timed or not, include those on the perfect crystal, and the semilocal search for the defect's structures."]}}